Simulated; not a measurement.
{"series": "on hydroxylated α-Al₂O₃(0001), with 15.3 bridging OH per nm²: AlL₃ binds at O–H and loses L as HL", "what_changes": "the ligand L", "about": "These values are gathered from the members' own records, and the series may have further members that aren't given here. A pair of members is compared in the methods that have both. The methods disagree on it if two put it in opposite orders, each by more than any stated margin, and it's otherwise too close to tell if one is within that margin. Signs are counted likewise. A percentage is null where the mean size is within the margin. Agreement between methods doesn't show that they're right.", "quantities": [{"quantity": "the barrier from the lowest earlier minimum on the surface to the saddle, in eV", "methods_and_checks": ["Plane-wave PAW DFT on slabs in the DFT code, with no zero-point terms. A learned potential proposed the structures, r²SCAN+rVV10 converged them, and any other method is a single point on those. This sort of step missed our check against measurements. Against 4 measured apparent activation energies, of silanes with silica's OH and of water with Al–CH₃, with zero-point terms added, r²SCAN+rVV10 was off by 0.27 eV on average (31% of their mean size), and too low in 2. On the same structures the error was 0.26 eV (30%) in HSE06-D3(BJ), 0.28 eV (33%) in rev-vdW-DF2, 0.48 eV (56%) in RPBE. Of 5 differences over 0.3 eV between those cases, r²SCAN+rVV10 had the right sign in 3, and was off by 0.45 eV (55%) on average. One reference was measured in supercritical CO₂, and one is our slope through two measured rates. No barrier of a metal precursor, or on a nitride, was checked. As a rough test of energies, one molecule's ligand exchanges in r²SCAN+rVV10 released this share of a whole cycle's measured heat, which includes the film's condensation: 72% for Al₂O₃. RPBE has no dispersion term, so can put a state that dispersion binds, as it does a large adsorbed molecule, far too high. The methods' agreement is therefore also counted without it."], "members": [{"member": "Br (monomer)", "r²SCAN+rVV10": 1.18, "HSE06-D3(BJ)": 1.23, "rev-vdW-DF2": 1.09, "RPBE": 1.09, "ωB97M-V": 1.26}, {"member": "Cl (monomer)", "r²SCAN+rVV10": 1.12, "HSE06-D3(BJ)": 1.16, "rev-vdW-DF2": 1.04, "RPBE": 1.05, "ωB97M-V": 1.2}, {"member": "Et (monomer)", "note": "Its own record lists a doubt.", "r²SCAN+rVV10": 0.66, "HSE06-D3(BJ)": 0.71, "rev-vdW-DF2": 0.63, "RPBE": 0.76, "ωB97M-V": 0.79}, {"member": "Me (monomer)", "r²SCAN+rVV10": 0.84, "HSE06-D3(BJ)": 0.86, "rev-vdW-DF2": 0.83, "RPBE": 1.06, "ωB97M-V": 0.96}, {"member": "OiPr (monomer)", "note": "Its own record lists a doubt.", "r²SCAN+rVV10": 0.36, "HSE06-D3(BJ)": 0.4, "rev-vdW-DF2": 0.29, "RPBE": 0.35, "ωB97M-V": 0.46}], "agreement": {"margin": 0.03, "all methods but RPBE": {"on_each_member's_sign": {"agree": 5, "disagree": 0}, "on_each_pair's_order": {"agree": 10, "disagree": 0}}, "all methods": {"on_each_member's_sign": {"agree": 5, "disagree": 0}, "on_each_pair's_order": {"agree": 8, "disagree": 0, "too_close_to_tell": 2}}, "HSE06-D3(BJ) against r²SCAN+rVV10": {"on_each_member's_sign": {"agree": 5, "disagree": 0}, "on_each_pair's_order": {"agree": 10, "disagree": 0}, "mean_difference": 0.04, "mean_absolute_difference_as_percent_of_the_mean_size": 4.8, "mean_absolute_difference_in_changes_between_members_as_percent_of_their_mean_size": 3.3}, "rev-vdW-DF2 against r²SCAN+rVV10": {"on_each_member's_sign": {"agree": 5, "disagree": 0}, "on_each_pair's_order": {"agree": 10, "disagree": 0}, "mean_difference": -0.056, "mean_absolute_difference_as_percent_of_the_mean_size": 6.7, "mean_absolute_difference_in_changes_between_members_as_percent_of_their_mean_size": 10.0}, "ωB97M-V against r²SCAN+rVV10": {"on_each_member's_sign": {"agree": 5, "disagree": 0}, "on_each_pair's_order": {"agree": 10, "disagree": 0}, "mean_difference": 0.102, "mean_absolute_difference_as_percent_of_the_mean_size": 12.3, "mean_absolute_difference_in_changes_between_members_as_percent_of_their_mean_size": 6.7}, "RPBE against r²SCAN+rVV10": {"on_each_member's_sign": {"agree": 5, "disagree": 0}, "on_each_pair's_order": {"agree": 8, "disagree": 0, "too_close_to_tell": 2}, "mean_difference": 0.03, "mean_absolute_difference_as_percent_of_the_mean_size": 11.8, "mean_absolute_difference_in_changes_between_members_as_percent_of_their_mean_size": 37.6}}}, {"quantity": "the largest rise on the whole way from the reactants to the products, any desorption included, in eV", "methods_and_checks": ["Plane-wave PAW DFT on slabs in the DFT code, with no zero-point terms. A learned potential proposed the structures, r²SCAN+rVV10 converged them, and any other method is a single point on those. This sort of step missed our check against measurements. Against 4 measured apparent activation energies, of silanes with silica's OH and of water with Al–CH₃, with zero-point terms added, r²SCAN+rVV10 was off by 0.27 eV on average (31% of their mean size), and too low in 2. On the same structures the error was 0.26 eV (30%) in HSE06-D3(BJ), 0.28 eV (33%) in rev-vdW-DF2, 0.48 eV (56%) in RPBE. Of 5 differences over 0.3 eV between those cases, r²SCAN+rVV10 had the right sign in 3, and was off by 0.45 eV (55%) on average. One reference was measured in supercritical CO₂, and one is our slope through two measured rates. No barrier of a metal precursor, or on a nitride, was checked. As a rough test of energies, one molecule's ligand exchanges in r²SCAN+rVV10 released this share of a whole cycle's measured heat, which includes the film's condensation: 72% for Al₂O₃. RPBE has no dispersion term, so can put a state that dispersion binds, as it does a large adsorbed molecule, far too high. The methods' agreement is therefore also counted without it."], "members": [{"member": "Br (monomer)", "r²SCAN+rVV10": 1.41, "HSE06-D3(BJ)": 1.48, "rev-vdW-DF2": 1.25, "RPBE": 1.09, "ωB97M-V": 1.37}, {"member": "Cl (monomer)", "r²SCAN+rVV10": 1.38, "HSE06-D3(BJ)": 1.39, "rev-vdW-DF2": 1.23, "RPBE": 1.05, "ωB97M-V": 1.34}, {"member": "Et (monomer)", "note": "Its own record lists a doubt.", "r²SCAN+rVV10": 0.66, "HSE06-D3(BJ)": 0.71, "rev-vdW-DF2": 0.63, "RPBE": 0.76, "ωB97M-V": 0.79}, {"member": "Me (monomer)", "r²SCAN+rVV10": 0.84, "HSE06-D3(BJ)": 0.86, "rev-vdW-DF2": 0.83, "RPBE": 1.06, "ωB97M-V": 0.96}, {"member": "OiPr (monomer)", "note": "Its own record lists a doubt.", "r²SCAN+rVV10": 1.42, "HSE06-D3(BJ)": 1.36, "rev-vdW-DF2": 1.31, "RPBE": 0.46, "ωB97M-V": 1.44}], "agreement": {"margin": 0.03, "all methods but RPBE": {"on_each_member's_sign": {"agree": 5, "disagree": 0}, "on_each_pair's_order": {"agree": 7, "disagree": 1, "too_close_to_tell": 2}}, "all methods": {"on_each_member's_sign": {"agree": 5, "disagree": 0}, "on_each_pair's_order": {"agree": 3, "disagree": 4, "too_close_to_tell": 3}}, "HSE06-D3(BJ) against r²SCAN+rVV10": {"on_each_member's_sign": {"agree": 5, "disagree": 0}, "on_each_pair's_order": {"agree": 7, "disagree": 0, "too_close_to_tell": 3}, "mean_difference": 0.018, "mean_absolute_difference_as_percent_of_the_mean_size": 3.7, "mean_absolute_difference_in_changes_between_members_as_percent_of_their_mean_size": 14.4}, "rev-vdW-DF2 against r²SCAN+rVV10": {"on_each_member's_sign": {"agree": 5, "disagree": 0}, "on_each_pair's_order": {"agree": 8, "disagree": 0, "too_close_to_tell": 2}, "mean_difference": -0.092, "mean_absolute_difference_as_percent_of_the_mean_size": 8.1, "mean_absolute_difference_in_changes_between_members_as_percent_of_their_mean_size": 20.1}, "ωB97M-V against r²SCAN+rVV10": {"on_each_member's_sign": {"agree": 5, "disagree": 0}, "on_each_pair's_order": {"agree": 8, "disagree": 0, "too_close_to_tell": 2}, "mean_difference": 0.038, "mean_absolute_difference_as_percent_of_the_mean_size": 6.1, "mean_absolute_difference_in_changes_between_members_as_percent_of_their_mean_size": 23.9}, "RPBE against r²SCAN+rVV10": {"on_each_member's_sign": {"agree": 5, "disagree": 0}, "on_each_pair's_order": {"agree": 3, "disagree": 3, "too_close_to_tell": 4}, "mean_difference": -0.258, "mean_absolute_difference_as_percent_of_the_mean_size": 33.8, "mean_absolute_difference_in_changes_between_members_as_percent_of_their_mean_size": 133.5}}}, {"quantity": "the saddle's energy from the gas, in eV", "methods_and_checks": ["Plane-wave PAW DFT on slabs in the DFT code, with no zero-point terms. A learned potential proposed the structures, r²SCAN+rVV10 converged them, and any other method is a single point on those. This sort of step missed our check against measurements. Against 4 measured apparent activation energies, of silanes with silica's OH and of water with Al–CH₃, with zero-point terms added, r²SCAN+rVV10 was off by 0.27 eV on average (31% of their mean size), and too low in 2. On the same structures the error was 0.26 eV (30%) in HSE06-D3(BJ), 0.28 eV (33%) in rev-vdW-DF2, 0.48 eV (56%) in RPBE. Of 5 differences over 0.3 eV between those cases, r²SCAN+rVV10 had the right sign in 3, and was off by 0.45 eV (55%) on average. One reference was measured in supercritical CO₂, and one is our slope through two measured rates. No barrier of a metal precursor, or on a nitride, was checked. As a rough test of energies, one molecule's ligand exchanges in r²SCAN+rVV10 released this share of a whole cycle's measured heat, which includes the film's condensation: 72% for Al₂O₃. RPBE has no dispersion term, so can put a state that dispersion binds, as it does a large adsorbed molecule, far too high. The methods' agreement is therefore also counted without it."], "members": [{"member": "Br (monomer)", "r²SCAN+rVV10": -1.8, "HSE06-D3(BJ)": -2.04, "rev-vdW-DF2": -1.6, "RPBE": -0.16, "ωB97M-V": -1.75}, {"member": "Cl (monomer)", "r²SCAN+rVV10": -1.86, "HSE06-D3(BJ)": -2.03, "rev-vdW-DF2": -1.67, "RPBE": -0.33, "ωB97M-V": -1.79}, {"member": "Et (monomer)", "note": "Its own record lists a doubt.", "r²SCAN+rVV10": -1.14, "HSE06-D3(BJ)": -1.19, "rev-vdW-DF2": -0.9, "RPBE": 0.78, "ωB97M-V": -1.06}, {"member": "Me (monomer)", "r²SCAN+rVV10": -0.88, "HSE06-D3(BJ)": -0.92, "rev-vdW-DF2": -0.66, "RPBE": 0.67, "ωB97M-V": -0.75}, {"member": "OiPr (monomer)", "note": "Its own record lists a doubt.", "r²SCAN+rVV10": -2.66, "HSE06-D3(BJ)": -2.76, "rev-vdW-DF2": -2.47, "RPBE": -0.59, "ωB97M-V": -2.62}], "agreement": {"margin": 0.03, "all methods but RPBE": {"on_each_member's_sign": {"agree": 5, "disagree": 0}, "on_each_pair's_order": {"agree": 9, "disagree": 0, "too_close_to_tell": 1}}, "all methods": {"on_each_member's_sign": {"agree": 3, "disagree": 2}, "on_each_pair's_order": {"agree": 8, "disagree": 1, "too_close_to_tell": 1}}, "HSE06-D3(BJ) against r²SCAN+rVV10": {"on_each_member's_sign": {"agree": 5, "disagree": 0}, "on_each_pair's_order": {"agree": 9, "disagree": 0, "too_close_to_tell": 1}, "mean_difference": -0.12, "mean_absolute_difference_as_percent_of_the_mean_size": 7.2, "mean_absolute_difference_in_changes_between_members_as_percent_of_their_mean_size": 12.1}, "rev-vdW-DF2 against r²SCAN+rVV10": {"on_each_member's_sign": {"agree": 5, "disagree": 0}, "on_each_pair's_order": {"agree": 10, "disagree": 0}, "mean_difference": 0.208, "mean_absolute_difference_as_percent_of_the_mean_size": 12.5, "mean_absolute_difference_in_changes_between_members_as_percent_of_their_mean_size": 3.0}, "ωB97M-V against r²SCAN+rVV10": {"on_each_member's_sign": {"agree": 5, "disagree": 0}, "on_each_pair's_order": {"agree": 10, "disagree": 0}, "mean_difference": 0.074, "mean_absolute_difference_as_percent_of_the_mean_size": 4.4, "mean_absolute_difference_in_changes_between_members_as_percent_of_their_mean_size": 4.9}, "RPBE against r²SCAN+rVV10": {"on_each_member's_sign": {"agree": 3, "disagree": 2}, "on_each_pair's_order": {"agree": 9, "disagree": 1}, "mean_difference": 1.74, "mean_absolute_difference_as_percent_of_the_mean_size": 104.4, "mean_absolute_difference_in_changes_between_members_as_percent_of_their_mean_size": 33.9}}}, {"quantity": "the adsorption energy, in eV", "methods_and_checks": ["Plane-wave PAW DFT on slabs in the DFT code, with no zero-point terms. A learned potential proposed the structures, r²SCAN+rVV10 converged them, and any other method is a single point on those. This sort of step missed our check against measurements. Against 4 measured apparent activation energies, of silanes with silica's OH and of water with Al–CH₃, with zero-point terms added, r²SCAN+rVV10 was off by 0.27 eV on average (31% of their mean size), and too low in 2. On the same structures the error was 0.26 eV (30%) in HSE06-D3(BJ), 0.28 eV (33%) in rev-vdW-DF2, 0.48 eV (56%) in RPBE. Of 5 differences over 0.3 eV between those cases, r²SCAN+rVV10 had the right sign in 3, and was off by 0.45 eV (55%) on average. One reference was measured in supercritical CO₂, and one is our slope through two measured rates. No barrier of a metal precursor, or on a nitride, was checked. As a rough test of energies, one molecule's ligand exchanges in r²SCAN+rVV10 released this share of a whole cycle's measured heat, which includes the film's condensation: 72% for Al₂O₃. RPBE has no dispersion term, so can put a state that dispersion binds, as it does a large adsorbed molecule, far too high. The methods' agreement is therefore also counted without it."], "members": [{"member": "Br (monomer)", "r²SCAN+rVV10": -2.98, "HSE06-D3(BJ)": -3.27, "rev-vdW-DF2": -2.69, "RPBE": -1.25, "ωB97M-V": -3.0}, {"member": "Cl (monomer)", "r²SCAN+rVV10": -2.99, "HSE06-D3(BJ)": -3.19, "rev-vdW-DF2": -2.71, "RPBE": -1.38, "ωB97M-V": -2.99}, {"member": "Et (monomer)", "note": "Its own record lists a doubt.", "r²SCAN+rVV10": -1.81, "HSE06-D3(BJ)": -1.9, "rev-vdW-DF2": -1.54, "RPBE": 0.02, "ωB97M-V": -1.85}, {"member": "Me (monomer)", "r²SCAN+rVV10": -1.72, "HSE06-D3(BJ)": -1.78, "rev-vdW-DF2": -1.49, "RPBE": -0.39, "ωB97M-V": -1.71}, {"member": "OiPr (monomer)", "note": "Its own record lists a doubt.", "r²SCAN+rVV10": -3.02, "HSE06-D3(BJ)": -3.17, "rev-vdW-DF2": -2.76, "RPBE": -0.94, "ωB97M-V": -3.07}], "agreement": {"margin": 0.03, "all methods but RPBE": {"on_each_member's_sign": {"agree": 5, "disagree": 0}, "on_each_pair's_order": {"agree": 7, "disagree": 1, "too_close_to_tell": 2}}, "all methods": {"on_each_member's_sign": {"agree": 4, "disagree": 0, "too_close_to_tell": 1}, "on_each_pair's_order": {"agree": 6, "disagree": 4}}, "HSE06-D3(BJ) against r²SCAN+rVV10": {"on_each_member's_sign": {"agree": 5, "disagree": 0}, "on_each_pair's_order": {"agree": 7, "disagree": 1, "too_close_to_tell": 2}, "mean_difference": -0.158, "mean_absolute_difference_as_percent_of_the_mean_size": 6.3, "mean_absolute_difference_in_changes_between_members_as_percent_of_their_mean_size": 15.1}, "rev-vdW-DF2 against r²SCAN+rVV10": {"on_each_member's_sign": {"agree": 5, "disagree": 0}, "on_each_pair's_order": {"agree": 8, "disagree": 0, "too_close_to_tell": 2}, "mean_difference": 0.266, "mean_absolute_difference_as_percent_of_the_mean_size": 10.6, "mean_absolute_difference_in_changes_between_members_as_percent_of_their_mean_size": 3.7}, "ωB97M-V against r²SCAN+rVV10": {"on_each_member's_sign": {"agree": 5, "disagree": 0}, "on_each_pair's_order": {"agree": 8, "disagree": 0, "too_close_to_tell": 2}, "mean_difference": -0.02, "mean_absolute_difference_as_percent_of_the_mean_size": 1.0, "mean_absolute_difference_in_changes_between_members_as_percent_of_their_mean_size": 4.2}, "RPBE against r²SCAN+rVV10": {"on_each_member's_sign": {"agree": 4, "disagree": 0, "too_close_to_tell": 1}, "on_each_pair's_order": {"agree": 6, "disagree": 2, "too_close_to_tell": 2}, "mean_difference": 1.72, "mean_absolute_difference_as_percent_of_the_mean_size": 68.5, "mean_absolute_difference_in_changes_between_members_as_percent_of_their_mean_size": 45.5}}}, {"quantity": "the reaction energy, in eV", "methods_and_checks": ["Plane-wave PAW DFT on slabs in the DFT code, with no zero-point terms. A learned potential proposed the structures, r²SCAN+rVV10 converged them, and any other method is a single point on those. This sort of step missed our check against measurements. Against 4 measured apparent activation energies, of silanes with silica's OH and of water with Al–CH₃, with zero-point terms added, r²SCAN+rVV10 was off by 0.27 eV on average (31% of their mean size), and too low in 2. On the same structures the error was 0.26 eV (30%) in HSE06-D3(BJ), 0.28 eV (33%) in rev-vdW-DF2, 0.48 eV (56%) in RPBE. Of 5 differences over 0.3 eV between those cases, r²SCAN+rVV10 had the right sign in 3, and was off by 0.45 eV (55%) on average. One reference was measured in supercritical CO₂, and one is our slope through two measured rates. No barrier of a metal precursor, or on a nitride, was checked. As a rough test of energies, one molecule's ligand exchanges in r²SCAN+rVV10 released this share of a whole cycle's measured heat, which includes the film's condensation: 72% for Al₂O₃. RPBE has no dispersion term, so can put a state that dispersion binds, as it does a large adsorbed molecule, far too high. The methods' agreement is therefore also counted without it."], "members": [{"member": "Br (monomer)", "r²SCAN+rVV10": -1.86, "HSE06-D3(BJ)": -2.07, "rev-vdW-DF2": -1.72, "RPBE": -0.82, "ωB97M-V": -1.93}, {"member": "Cl (monomer)", "r²SCAN+rVV10": -1.84, "HSE06-D3(BJ)": -2.03, "rev-vdW-DF2": -1.71, "RPBE": -0.88, "ωB97M-V": -1.89}, {"member": "Et (monomer)", "note": "Its own record lists a doubt.", "r²SCAN+rVV10": -2.79, "HSE06-D3(BJ)": -2.88, "rev-vdW-DF2": -2.59, "RPBE": -1.68, "ωB97M-V": -2.78}, {"member": "Me (monomer)", "r²SCAN+rVV10": -2.67, "HSE06-D3(BJ)": -2.74, "rev-vdW-DF2": -2.47, "RPBE": -1.72, "ωB97M-V": -2.63}, {"member": "OiPr (monomer)", "note": "Its own record lists a doubt.", "r²SCAN+rVV10": -2.09, "HSE06-D3(BJ)": -2.25, "rev-vdW-DF2": -1.89, "RPBE": -0.72, "ωB97M-V": -2.12}], "agreement": {"margin": 0.03, "all methods but RPBE": {"on_each_member's_sign": {"agree": 5, "disagree": 0}, "on_each_pair's_order": {"agree": 9, "disagree": 0, "too_close_to_tell": 1}}, "all methods": {"on_each_member's_sign": {"agree": 5, "disagree": 0}, "on_each_pair's_order": {"agree": 6, "disagree": 4}}, "HSE06-D3(BJ) against r²SCAN+rVV10": {"on_each_member's_sign": {"agree": 5, "disagree": 0}, "on_each_pair's_order": {"agree": 9, "disagree": 0, "too_close_to_tell": 1}, "mean_difference": -0.144, "mean_absolute_difference_as_percent_of_the_mean_size": 6.4, "mean_absolute_difference_in_changes_between_members_as_percent_of_their_mean_size": 14.0}, "rev-vdW-DF2 against r²SCAN+rVV10": {"on_each_member's_sign": {"agree": 5, "disagree": 0}, "on_each_pair's_order": {"agree": 9, "disagree": 0, "too_close_to_tell": 1}, "mean_difference": 0.174, "mean_absolute_difference_as_percent_of_the_mean_size": 7.7, "mean_absolute_difference_in_changes_between_members_as_percent_of_their_mean_size": 7.4}, "ωB97M-V against r²SCAN+rVV10": {"on_each_member's_sign": {"agree": 5, "disagree": 0}, "on_each_pair's_order": {"agree": 9, "disagree": 0, "too_close_to_tell": 1}, "mean_difference": -0.02, "mean_absolute_difference_as_percent_of_the_mean_size": 1.8, "mean_absolute_difference_in_changes_between_members_as_percent_of_their_mean_size": 10.3}, "RPBE against r²SCAN+rVV10": {"on_each_member's_sign": {"agree": 5, "disagree": 0}, "on_each_pair's_order": {"agree": 6, "disagree": 3, "too_close_to_tell": 1}, "mean_difference": 1.09, "mean_absolute_difference_as_percent_of_the_mean_size": 48.3, "mean_absolute_difference_in_changes_between_members_as_percent_of_their_mean_size": 36.5}}}]}